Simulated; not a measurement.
{"formula": "KSrAsO4·8H2O", "space_group": "I4_1md", "property": "electric field gradients and quadrupole couplings", "method": {"name": "r²SCAN", "program": "dft", "known_error": "In our tests on 74 crystals, 83 quadrupole couplings of various elements lay typically 10% from the measured ones, and within 25% four times in five, though small ones can be far off."}, "notes": ["The gradients are for atoms at rest. Vzz is the tensor's principal value of largest size. A coupling is the size of eQVzz/h, for the isotope's tabulated quadrupole moment Q (Stone, IAEA, INDC(NDS)-0833, 2021). A site's number counts its element's sites in the structure's order.", "Our tests had no ²H. Where water or a CH₃, NH₃ or NH₄ group turns, a measured coupling is an average, and can be far smaller.", "The remaining notes are on the crystal's structure and ground state.", "The gap in r²SCAN is typically 20 to 30% too narrow, by our tests."], "caution": "Some of these results are doubtful; see the notes after them.", "values": {"sites": {"K": {"Vzz_1e21_V_per_m2": 1.04, "asymmetry": 0.52, "isotope": "39K", "quadrupole_coupling_size_MHz": 1.52, "highest_NQR_line_MHz": 0.793}, "Sr": {"Vzz_1e21_V_per_m2": -3.68, "asymmetry": 0.95, "isotope": "87Sr", "quadrupole_coupling_size_MHz": 27.1, "highest_NQR_line_MHz": 4.18}, "H1": {"Vzz_1e21_V_per_m2": 3.48, "asymmetry": 0.14, "isotope": "2H", "quadrupole_coupling_size_MHz": 0.241, "highest_NQR_line_MHz": 0.189}, "H2": {"Vzz_1e21_V_per_m2": 3.4, "asymmetry": 0.13, "isotope": "2H", "quadrupole_coupling_size_MHz": 0.235, "highest_NQR_line_MHz": 0.184}, "H3": {"Vzz_1e21_V_per_m2": 3.22, "asymmetry": 0.14, "isotope": "2H", "quadrupole_coupling_size_MHz": 0.222, "highest_NQR_line_MHz": 0.174}, "H4": {"Vzz_1e21_V_per_m2": 3.28, "asymmetry": 0.13, "isotope": "2H", "quadrupole_coupling_size_MHz": 0.227, "highest_NQR_line_MHz": 0.177}, "As": {"Vzz_1e21_V_per_m2": 1.53, "asymmetry": 0.75, "Vzz_axis": "along c", "isotope": "75As", "quadrupole_coupling_size_MHz": 11.5, "highest_NQR_line_MHz": 6.26}, "O1": {"Vzz_1e21_V_per_m2": 11.9, "asymmetry": 0.04, "isotope": "17O", "quadrupole_coupling_size_MHz": 7.34, "highest_NQR_line_MHz": 2.2}, "O2": {"Vzz_1e21_V_per_m2": -12.9, "asymmetry": 0.91, "isotope": "17O", "quadrupole_coupling_size_MHz": 8.0, "highest_NQR_line_MHz": 2.15}, "O3": {"Vzz_1e21_V_per_m2": -14.0, "asymmetry": 0.8, "isotope": "17O", "quadrupole_coupling_size_MHz": 8.7, "highest_NQR_line_MHz": 2.38}, "O4": {"Vzz_1e21_V_per_m2": 11.9, "asymmetry": 0.03, "isotope": "17O", "quadrupole_coupling_size_MHz": 7.38, "highest_NQR_line_MHz": 2.21}, "O5": {"Vzz_1e21_V_per_m2": -13.1, "asymmetry": 0.78, "isotope": "17O", "quadrupole_coupling_size_MHz": 8.13, "highest_NQR_line_MHz": 2.23}}}, "structure": {"cell": {"a": 7.108, "c": 23.53}, "sites": [["K", "4a", 0, 0, -0.0002], ["Sr", "4a", 0, 0, 0.1596], ["H", "16c", 0.1095, 0.3543, 0.074], ["H", "16c", 0.1099, 0.1412, 0.3465], ["H", "16c", 0.1696, 0.2289, 0.6759], ["H", "16c", 0.1743, 0.2929, 0.7385], ["As", "4a", 0, 0, 0.5828], ["O", "8b", 0, 0.1981, 0.623], ["O", "8b", 0, 0.219, 0.3375], ["O", "8b", 0, 0.2831, 0.0872], ["O", "8b", 0, 0.3013, 0.7929], ["O", "16c", 0.2313, 0.2576, 0.4559]], "relaxed_in": "r²SCAN", "starting_structure": "a calculated one from the Materials Project"}, "ground_state": {"method": "r²SCAN", "program": "dft", "energy_above_hull_meV_per_atom": 0, "magnetic_order": "none"}, "notes_on_the_results": {"notes": ["By Löwdin's projections, As's p orbital along the axis of Vzz holds 0.68 electrons, and the two across it 0.68 each on average. These counts move charge from anions to cations, so they compare only between sites with like neighbours, and to about 0.03 electron. In our tests an imbalance of under 0.2 electron followed the gradient poorly.", "Where the asymmetry is near 1, Vzz's sign and axis say little."]}, "run_times": {"this_property": ["r²SCAN single point with electric field gradients (62 atoms, 64 k-points): 14 s on 16 vCPUs (AMD EPYC).", "r²SCAN single point (62 atoms, 64 k-points): 25 s on 16 vCPUs (AMD EPYC).", "Together these used 10 vCPU-minutes."]}}